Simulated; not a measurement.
{"formula": "La2ZnSnS5", "space_group": "Cmc2_1", "property": "Mössbauer parameters", "of": {"nucleus": "119Sn"}, "method": {"name": "r²SCAN", "program": "dft", "known_error": "In our tests its isomer shifts missed 27 measured ones by 0.12 mm/s on average, and its splittings were typically a quarter off, and too large for tin(II)."}, "notes": ["The parameters are for atoms at rest. Velocities are for the γ ray of 23.87 keV. The splitting has the sign of eQVzz, for the excited level's tabulated quadrupole moment Q of −132 mb (Stone, IAEA, INDC(NDS)-0833, 2021).", "The isomer shift is against CaSnO₃ or SnO₂, from the density at the nucleus by a straight line that is fitted to the measured shifts of 27 sites. How well it ranks similar crystals hasn't been tested.", "Spin–orbit coupling is left out, which can move the gradients at and beside Sn. In our tests it moved some heavy elements' by next to nothing, and Bi's in Bi₂Se₃ by over half."], "values": {"sites": {"Sn": {"isomer_shift_mm_per_s": 4.04, "quadrupole_splitting_mm_per_s": 0.15, "Vzz_1e21_V_per_m2": -1.84, "asymmetry": 0.12, "Vzz_axis": "towards a neighbouring S"}}}, "structure": {"cell": {"a": 4.027, "b": 17.58, "c": 11.782}, "sites": [["La", "4a", 0, 0.1093, 0], ["La", "4a", 0, 0.1255, 0.38], ["Zn", "4a", 0, 0.4478, 0.2332], ["Sn", "4a", 0, 0.2056, 0.6729], ["S", "4a", 0, 0.0409, 0.6325], ["S", "4a", 0, 0.2869, 0.004], ["S", "4a", 0, 0.3255, 0.3396], ["S", "4a", 0, 0.3623, 0.6848], ["S", "4a", 0, 0.4937, 0.9102]], "relaxed_in": "r²SCAN", "starting_structure": "a calculated one from the Alexandria database"}, "ground_state": {"method": "r²SCAN", "program": "dft", "energy_above_hull_meV_per_atom": 83, "magnetic_order": "none"}, "notes_on_the_results": {"notes": ["By Löwdin's projections, Sn's valence shell holds 1.90 s and 1.65 p electrons, of which the p orbital along the axis of Vzz holds 0.57 electrons, and the two across it 0.54 each on average. These counts move charge from anions to cations, so they compare only between sites with like neighbours, and to about 0.03 electron. In our tests an imbalance of under 0.2 electron followed the gradient poorly. In a few test crystals an s electron was worth about +3.6 mm/s of shift, and a p electron −0.4.", "The remaining notes are on the crystal's structure and ground state.", "At its size, the gap in r²SCAN is typically 20 to 40% too narrow, by our tests, and can be under half the real one."]}, "run_times": {"this_property": ["r²SCAN single point with electric field gradients (18 atoms, 120 k-points): 52 s on 4 vCPUs (AMD EPYC).", "r²SCAN single point (18 atoms, 120 k-points): 62 s on 4 vCPUs (AMD EPYC).", "Together these used 7.6 vCPU-minutes."]}}